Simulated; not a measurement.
{"series": "Responses to fields and strains: HfO2 with n Sn on cation sites and 2 uncompensated anion vacancies, in a cell of 32 formula units, stress-free", "what_changes": "the number n", "about": "These values are gathered from the members' own records, and the series may have further members that aren't given here. A pair of members is compared in the methods that have both. The methods disagree on it if two put it in opposite orders, each by more than any stated margin, and it's otherwise too close to tell if one is within that margin. Signs are counted likewise. A percentage is null where the mean size is within the margin. Agreement between methods doesn't show that they're right.", "quantities": [{"quantity": "the polar phase's mean static permittivity", "methods_and_checks": ["DFT, for one domain at 0 K, from structures that the learned potential PET-MAD proposed. Each functional has its own relaxations. Against measurements, the static permittivity of stress-free cells in r²SCAN+rVV10 had errors of −31 to +145% (8 values) in HfO2 and its alloys and −11 to +27% (6 values) in ZrO2 and its alloys."], "members": [{"member": "n = 0 (Hf32O62)", "r²SCAN+rVV10": 21.2, "r²SCAN": 21.8, "PBEsol": 22.5, "LDA": 21.4, "HSE06": 20.9}, {"member": "n = 1 (Hf31SnO62)", "r²SCAN+rVV10": 21.6, "r²SCAN": 22.3, "PBEsol": 23.0, "LDA": 21.8, "HSE06": 21.5}, {"member": "n = 2 (Hf30Sn2O62)", "r²SCAN+rVV10": 22.0, "r²SCAN": 22.7, "PBEsol": 23.4, "LDA": 22.3, "HSE06": 21.9}], "agreement": {"margin": 0.2, "all methods": {"on_each_member's_sign": {"agree": 3, "disagree": 0}, "on_each_pair's_order": {"agree": 3, "disagree": 0}}, "r²SCAN against r²SCAN+rVV10": {"on_each_member's_sign": {"agree": 3, "disagree": 0}, "on_each_pair's_order": {"agree": 3, "disagree": 0}, "mean_difference": 0.667, "mean_absolute_difference_as_percent_of_the_mean_size": 3.1, "mean_absolute_difference_in_changes_between_members_as_percent_of_their_mean_size": 12.5}, "PBEsol against r²SCAN+rVV10": {"on_each_member's_sign": {"agree": 3, "disagree": 0}, "on_each_pair's_order": {"agree": 3, "disagree": 0}, "mean_difference": 1.37, "mean_absolute_difference_as_percent_of_the_mean_size": 6.3, "mean_absolute_difference_in_changes_between_members_as_percent_of_their_mean_size": 12.5}, "LDA against r²SCAN+rVV10": {"on_each_member's_sign": {"agree": 3, "disagree": 0}, "on_each_pair's_order": {"agree": 3, "disagree": 0}, "mean_difference": 0.233, "mean_absolute_difference_as_percent_of_the_mean_size": 1.1, "mean_absolute_difference_in_changes_between_members_as_percent_of_their_mean_size": 12.5}, "HSE06 against r²SCAN+rVV10": {"on_each_member's_sign": {"agree": 3, "disagree": 0}, "on_each_pair's_order": {"agree": 3, "disagree": 0}, "mean_difference": -0.167, "mean_absolute_difference_as_percent_of_the_mean_size": 0.8, "mean_absolute_difference_in_changes_between_members_as_percent_of_their_mean_size": 25.0}}}, {"quantity": "the polar phase's e33, in C/m²", "methods_and_checks": ["DFT, for one domain at 0 K, from structures that the learned potential PET-MAD proposed. Each functional has its own relaxations. Signs are for an axis along the polarisation, as counted from the fluorite structure. This quantity wasn't checked against measurements in HfO2 or ZrO2."], "members": [{"member": "n = 0 (Hf32O62)", "r²SCAN+rVV10": -1.65, "r²SCAN": -1.49, "PBEsol": -1.59, "LDA": -1.76, "HSE06": -1.47}, {"member": "n = 1 (Hf31SnO62)", "r²SCAN+rVV10": -1.3, "r²SCAN": -1.19, "PBEsol": -1.26, "LDA": -1.39, "HSE06": -1.21}, {"member": "n = 2 (Hf30Sn2O62)", "r²SCAN+rVV10": -1.28, "r²SCAN": -1.15, "PBEsol": -1.21, "LDA": -1.36, "HSE06": -1.16}], "agreement": {"margin": 0.015, "all methods": {"on_each_member's_sign": {"agree": 3, "disagree": 0}, "on_each_pair's_order": {"agree": 3, "disagree": 0}}, "r²SCAN against r²SCAN+rVV10": {"on_each_member's_sign": {"agree": 3, "disagree": 0}, "on_each_pair's_order": {"agree": 3, "disagree": 0}, "mean_difference": 0.133, "mean_absolute_difference_as_percent_of_the_mean_size": 9.5, "mean_absolute_difference_in_changes_between_members_as_percent_of_their_mean_size": 13.5}, "PBEsol against r²SCAN+rVV10": {"on_each_member's_sign": {"agree": 3, "disagree": 0}, "on_each_pair's_order": {"agree": 3, "disagree": 0}, "mean_difference": 0.0567, "mean_absolute_difference_as_percent_of_the_mean_size": 4.0, "mean_absolute_difference_in_changes_between_members_as_percent_of_their_mean_size": 8.1}, "LDA against r²SCAN+rVV10": {"on_each_member's_sign": {"agree": 3, "disagree": 0}, "on_each_pair's_order": {"agree": 3, "disagree": 0}, "mean_difference": -0.0933, "mean_absolute_difference_as_percent_of_the_mean_size": 6.6, "mean_absolute_difference_in_changes_between_members_as_percent_of_their_mean_size": 8.1}, "HSE06 against r²SCAN+rVV10": {"on_each_member's_sign": {"agree": 3, "disagree": 0}, "on_each_pair's_order": {"agree": 3, "disagree": 0}, "mean_difference": 0.13, "mean_absolute_difference_as_percent_of_the_mean_size": 9.2, "mean_absolute_difference_in_changes_between_members_as_percent_of_their_mean_size": 24.3}}}, {"quantity": "the polar phase's d33 with its plane clamped, in pm/V", "methods_and_checks": ["DFT, for one domain at 0 K, from structures that the learned potential PET-MAD proposed. Each functional has its own relaxations. Signs are for an axis along the polarisation, as counted from the fluorite structure. This quantity wasn't checked against measurements in HfO2 or ZrO2."], "members": [{"member": "n = 0 (Hf32O62)", "r²SCAN+rVV10": -4.4, "r²SCAN": -3.91, "PBEsol": -4.44, "LDA": -4.82, "HSE06": -3.8}, {"member": "n = 1 (Hf31SnO62)", "r²SCAN+rVV10": -3.32, "r²SCAN": -3.04, "PBEsol": -3.38, "LDA": -3.58, "HSE06": -3.07}, {"member": "n = 2 (Hf30Sn2O62)", "r²SCAN+rVV10": -3.43, "r²SCAN": -3.06, "PBEsol": -3.43, "LDA": -3.72, "HSE06": -3.07}], "agreement": {"margin": 0.05, "all methods": {"on_each_member's_sign": {"agree": 3, "disagree": 0}, "on_each_pair's_order": {"agree": 2, "disagree": 0, "too_close_to_tell": 1}}, "r²SCAN against r²SCAN+rVV10": {"on_each_member's_sign": {"agree": 3, "disagree": 0}, "on_each_pair's_order": {"agree": 2, "disagree": 0, "too_close_to_tell": 1}, "mean_difference": 0.38, "mean_absolute_difference_as_percent_of_the_mean_size": 10.2, "mean_absolute_difference_in_changes_between_members_as_percent_of_their_mean_size": 19.4}, "PBEsol against r²SCAN+rVV10": {"on_each_member's_sign": {"agree": 3, "disagree": 0}, "on_each_pair's_order": {"agree": 2, "disagree": 0, "too_close_to_tell": 1}, "mean_difference": -0.0333, "mean_absolute_difference_as_percent_of_the_mean_size": 0.9, "mean_absolute_difference_in_changes_between_members_as_percent_of_their_mean_size": 5.6}, "LDA against r²SCAN+rVV10": {"on_each_member's_sign": {"agree": 3, "disagree": 0}, "on_each_pair's_order": {"agree": 3, "disagree": 0}, "mean_difference": -0.323, "mean_absolute_difference_as_percent_of_the_mean_size": 8.7, "mean_absolute_difference_in_changes_between_members_as_percent_of_their_mean_size": 14.8}, "HSE06 against r²SCAN+rVV10": {"on_each_member's_sign": {"agree": 3, "disagree": 0}, "on_each_pair's_order": {"agree": 2, "disagree": 0, "too_close_to_tell": 1}, "mean_difference": 0.403, "mean_absolute_difference_as_percent_of_the_mean_size": 10.9, "mean_absolute_difference_in_changes_between_members_as_percent_of_their_mean_size": 32.4}}}, {"quantity": "the tetragonal phase's mean static permittivity", "methods_and_checks": ["DFT, for one domain at 0 K, from structures that the learned potential PET-MAD proposed. Each functional has its own relaxations. Against measurements, the static permittivity of stress-free cells in r²SCAN+rVV10 had errors of −31 to +145% (8 values) in HfO2 and its alloys and −11 to +27% (6 values) in ZrO2 and its alloys."], "members": [{"member": "n = 0 (Hf32O62)", "r²SCAN+rVV10": 73.0, "r²SCAN": 95.3, "PBEsol": 80.2, "LDA": 59.1, "HSE06": 74.1}, {"member": "n = 1 (Hf31SnO62)", "note": "In r²SCAN, PBEsol and HSE06 the tetragonal cell has distorted with the cell's own period, and only 39% of the Hf and Zr that could have eight bonds keep them. That can halve its permittivity. The other methods are in a less distorted form. In r²SCAN+rVV10 the tetragonal cell would deform if it were wholly free, so its permittivity is only that of a held cell. The other methods weren't tested for that. The tetragonal phase's ions don't respond linearly to fields of ±1 MV/cm in r²SCAN+rVV10, so its linear values may hold only for much smaller ones. The tetragonal phase's atoms moved further after its cell was relaxed, which leaves a stress of 0.4 GPa in PBEsol.", "PBEsol": 30.0, "LDA": 55.4, "HSE06": 27.7}, {"member": "n = 2 (Hf30Sn2O62)", "note": "In every method the tetragonal cell has distorted with the cell's own period, and only 49 to 71% of the Hf and Zr that could have eight bonds keep them. That can halve its permittivity. In r²SCAN+rVV10 the tetragonal cell would deform if it were wholly free, so its permittivity is only that of a held cell. The other methods weren't tested for that.", "PBEsol": 44.6, "LDA": 42.4, "HSE06": 36.8}]}, {"quantity": "the monoclinic phase's mean static permittivity", "methods_and_checks": ["DFT, for one domain at 0 K, from structures that the learned potential PET-MAD proposed. Each functional has its own relaxations. Against measurements, the static permittivity of stress-free cells in r²SCAN+rVV10 had errors of −31 to +145% (8 values) in HfO2 and its alloys and −11 to +27% (6 values) in ZrO2 and its alloys."], "members": [{"member": "n = 0 (Hf32O62)", "r²SCAN+rVV10": 17.6, "r²SCAN": 17.9, "PBEsol": 18.6, "LDA": 17.9, "HSE06": 17.1}, {"member": "n = 1 (Hf31SnO62)", "r²SCAN+rVV10": 17.6, "r²SCAN": 18.0, "PBEsol": 18.6, "LDA": 17.8, "HSE06": 17.4}, {"member": "n = 2 (Hf30Sn2O62)", "r²SCAN+rVV10": 18.2, "r²SCAN": 18.6, "PBEsol": 19.5, "LDA": 18.6, "HSE06": 18.0}], "agreement": {"margin": 0.2, "all methods": {"on_each_member's_sign": {"agree": 3, "disagree": 0}, "on_each_pair's_order": {"agree": 2, "disagree": 0, "too_close_to_tell": 1}}, "r²SCAN against r²SCAN+rVV10": {"on_each_member's_sign": {"agree": 3, "disagree": 0}, "on_each_pair's_order": {"agree": 2, "disagree": 0, "too_close_to_tell": 1}, "mean_difference": 0.367, "mean_absolute_difference_as_percent_of_the_mean_size": 2.1, "mean_absolute_difference_in_changes_between_members_as_percent_of_their_mean_size": 16.7}, "PBEsol against r²SCAN+rVV10": {"on_each_member's_sign": {"agree": 3, "disagree": 0}, "on_each_pair's_order": {"agree": 2, "disagree": 0, "too_close_to_tell": 1}, "mean_difference": 1.1, "mean_absolute_difference_as_percent_of_the_mean_size": 6.2, "mean_absolute_difference_in_changes_between_members_as_percent_of_their_mean_size": 50.0}, "LDA against r²SCAN+rVV10": {"on_each_member's_sign": {"agree": 3, "disagree": 0}, "on_each_pair's_order": {"agree": 2, "disagree": 0, "too_close_to_tell": 1}, "mean_difference": 0.3, "mean_absolute_difference_as_percent_of_the_mean_size": 1.7, "mean_absolute_difference_in_changes_between_members_as_percent_of_their_mean_size": 33.3}, "HSE06 against r²SCAN+rVV10": {"on_each_member's_sign": {"agree": 3, "disagree": 0}, "on_each_pair's_order": {"agree": 2, "disagree": 0, "too_close_to_tell": 1}, "mean_difference": -0.3, "mean_absolute_difference_as_percent_of_the_mean_size": 1.7, "mean_absolute_difference_in_changes_between_members_as_percent_of_their_mean_size": 50.0}}}]}